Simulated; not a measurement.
{"title": "Selective deposition: Ru(tmm)(CO)₃ [tricarbonyl(trimethylenemethane)ruthenium] on a layer of the inhibitor toluidine [p-toluidine] on bare Cu(111)", "layer": {"each_molecule_binds_by": "toluidine → C₇H₈N* + ½ H₂", "note": "The layer is taken as given here, whether or not it would form and last at a process's temperature."}, "notation": "A star marks what is bound to the surface, and an inhibitor's group is written as its formula in square brackets.", "series": [{"series": "Selective deposition: Ru(tmm)(CO)₃ [tricarbonyl(trimethylenemethane)ruthenium] on a layer of toluidine [p-toluidine] on each surface", "what_changes": "the surface"}, {"series": "Selective deposition: each precursor on a layer of toluidine [p-toluidine] on bare Cu(111)", "what_changes": "the precursor"}, {"series": "Selective deposition: Ru(tmm)(CO)₃ [tricarbonyl(trimethylenemethane)ruthenium] on a layer of each inhibitor on bare Cu(111)", "what_changes": "the inhibitor"}], "method": {"slab": "The slab was cut from the bulk crystal, with 4 atomic layers. The lowest 2 are held at the bulk's places. Its pattern was then repeated in a wider cell. Learned potentials proposed the layer's packing. For this record DFT relaxed all but the 54 held atoms of the slab's 204 (Cu₁₀₈C₄₂H₄₈N₆), in a periodic cell of 13.08 by 13.08 Å at 120° (1.48 nm²) that is 30 Å high. Those atoms and that height are the full layer's.", "dft": "Plane-wave PAW DFT, with a cutoff of 540 eV (around which the plane waves fade out), a 2×2 mesh of k-points shifted from Γ by 0.5 and 0.5 of a step, Gaussian smearing of 0.2 eV and a dipole correction. Each gas is one molecule in a box, at the same cutoff. Structures were converged on r²SCAN+rVV10's own forces, to 0.05 eV/Å, or at worst 0.1, unless a doubt says otherwise, by our optimiser, in which a learned potential only chooses the next point. Each energy is then a single point with a search for lower electronic states, magnetic ones included. The values in optB88-vdW and rev-vdW-DF2 are such single points on r²SCAN+rVV10's structures, and not those methods' own minima or saddles.", "search": "The structures were proposed by the potential PET-MAD (PET-MAD-S 1.6, learned from r²SCAN without spin), with D3(BJ) added. For binding, the whole precursor was dropped on the layer from up to 26 starts, and the lowest were briefly annealed with the layer. A reaction's own start counts as bound too, unless the potential's way in to it has a hump that would hinder it. A lower start behind such a hump is noted, or listed as a reaction if it binds by over 1.8 eV. Each search's energies count from the lowest, in DFT, of a few forms of the layer alone, among them any lower one that it had itself made. These reactions were searched, unless a note says otherwise: up to three sorts with the face itself, at the roomiest places that the layer leaves, and the likeliest of a few sorts of attack on the inhibitor. For each, the precursor was lowered into the layer from up to 26 starts, held with its bonds half made, and annealed. The lowest structures were climbed to saddles, or scanned along those bonds. Where the top was low, the precursor was also drawn back out by stages, to look for a higher point on its way in. DFT then converged the best path's top and its products, but didn't follow the path between them. A saddle has a negative curvature in DFT along the reacting bonds, and may have soft unstable motions besides. Where none was reached, the top is a structure that springs held, without the springs' energy, which can lie above or below the true saddle. Where the way in has a top too, the values are for the one whose free energy at 500 K is estimated to be higher, and each rate takes whichever is higher by its own method and temperature. A second learned potential also annealed some of the best structures, and its structure is used where DFT found that clearly lower. A lower pose or path, or another reaction altogether, may exist.", "states": "All of these are r²SCAN+rVV10's, unless a key names another method. An atom's number is its place in the cell, and a bonded neighbour is any atom within about 1.3 times the sum of the covalent radii, which at a saddle can be a mere contact. Energies count from the surface before the step, with any arriving gas far away. The dipole is the whole cell's, and is positive where its positive end is on top. The room above a site is the mean distance to the inhibitors' nearest heavy atom from points 1.5, 3 and 4.5 Å above it, each counted up to 6 Å. Positions are those of the precursor and the atoms that hold it, with the vacuum along +z.", "rates": "Rates are by transition-state theory, from each named method's energies on r²SCAN+rVV10's structures, with a value for each temperature. The spread is the range of the methods' logarithms. rev-vdW-DF2 and optB88-vdW are close kin, so their agreement shows little. Gases are ideal, with their translation, rigid rotation, symmetry number and spin. Estimated vibrations come from a rule of ours, which turns a gas's rigid motions into soft vibrations and is fitted to calculated ones, so their prefactors are only typical ones. On 919 calculated states, most of them outside that fit, it misses the free energy's thermal part by 12% on average (about 13-fold in a rate at 280 °C), and by far more with bulky ligands, so it's shifted to match a like calculated state where there is one. For a bulky precursor that is bonded or reacting on an insulator's layer, that shift instead comes from fits of ours to how tightly its structure is held, made on about 4,000 calculated states. With each face left out in turn, they miss those states' thermal part by 5% on average (about threefold in a rate at 250 °C). They're less sure in the most crowded states, and at a top that is no saddle. On a conductor's layer the same fits are used, and are less sure, since they were made on insulators. They're corrected there by half of their mean miss on the clean face, for that precursor or else for others. Every site is taken to cover 0.2 nm², to match the calculated one, to ignore its neighbours and to trap each molecule that strikes it while it's empty. Desorption follows from that by detailed balance. “At once” marks a constant over kT/h, about 10¹³ s⁻¹, where this theory fails and no spread is given. A reaction's rate is how fast an unreacted site is converted for good, if that were its only reaction. A product can fall back until its by-product leaves, or until a further step uses it up, which is assumed to take a second. Only the time that a site spends unreacted is counted, so a rate can exceed that step's. The rate includes the wait for a molecule, so it can't exceed the collisions, and methods that all reach that limit may still differ on the barrier. Tunnelling, other conformers and a weakly bound molecule's free gliding are left out, so the spread isn't the whole error. These are single steps on an ideal face, and not rates of growth. An unbonded top on the way in has a loose molecule's estimate, plus 0.14 eV at 500 K, which is the mean excess of six such tops' own vibrations on oxides."}, "known_errors": ["This method's transition states missed our check against measurements: r²SCAN+rVV10 put 18 of 19, mostly of small molecules on silicon and metals, lower against the gas than experiments do, and was off by 0.38 eV on average (76% of their mean size, or 3.7 decades in a rate at 250 °C), and rev-vdW-DF2 by 0.30 eV (59%). A second check judged r²SCAN+rVV10's mean errors by pass marks that we fixed beforehand. Its measurements are mostly of small molecules, and its desorptions mostly of weakly bound ones, near 200 K. The 55 free-energy barriers to desorption from metals were 22% off, mostly too high, which passes, but is no better than guessing one value for all (rev-vdW-DF2 was 30% off, mostly too low, and misses). Without Au and Ag r²SCAN+rVV10's error is 32%, which would miss. The 31 on bare oxides and graphite were 18% off, which passes (rev-vdW-DF2 was 29% off, and misses). The 20 prefactors of desorption were 1.5 decades off, mostly too high, which only just passes, but is no better than guessing one value for all. The 16 free-energy barriers to a first reaction on metals were 26% off, mostly too low, which misses (rev-vdW-DF2 was 26% off, mostly too low, and misses). The 14 free-energy barriers to a layer's decomposition on metals were 51% off, mostly too high, which misses, and is no better than guessing one value for all (rev-vdW-DF2 was 50% off, and misses). The worst was four times too high, in a perfect layer that left its fragments no free site, and 3 more layers gave no value. The 10 chances that a precursor reacts at a collision were 4.2 decades off, too high in 8, which misses, and is no better than guessing one value for all (rev-vdW-DF2 was 4.0 decades off, too high in 8, and misses). About half of those references are our estimates from the dose that saturates a face, whereas the calculation is for its best site. The 12 chances that H₂ or CH₄ reacts at a collision with a metal were 1.6 decades off, too high in 12, which passes (rev-vdW-DF2 was 1.0 decades off, too high in 10, and passes). The 43 full layers' densities were 27% off, which misses. On metals the outcome was right for 42 of 43 molecules that react on heating, and 18 of 27 that leave whole, which misses. Another 5 of its slowest cases hadn't ended. No rate was checked for a precursor of Mo, Ru or Hf, on a native oxide, or for any precursor on a layer.", "The layer is one packing in a small periodic cell, on an ideal slab, and a missing molecule repeats in every cell. A real layer has a range of gaps, and boundaries and dirt, and can spread aside to make room. A co-reactant can also change it, as by hydrolysing a silane's remaining ligands. So these numbers don't say whether a real film grows. No barrier in a layer has been checked against a measurement.", "Forty cases on layers were searched again, from another seed and with twice the effort. In r²SCAN+rVV10, 76 bound states moved by 0.06 eV on average (5% of the binding), and three were lower by 0.2 to 0.9 eV. 126 reactions' tops moved by 0.15 eV (13% of their mean distance from the gas's level): 12 were lower by 0.2 to 1.3 eV, and 14 higher by 0.2 to 1.0. So the fastest rate at 250 °C moved over a hundredfold on 17 of 75 faces. Both searches share their potentials and their rules for sites, and can miss the same path.", "Outside the rates, energies are electronic ones, extrapolated to no smearing, with no zero-point, thermal or entropy terms and no spin–orbit coupling. They hold for this slab and coverage, and the slab's size wasn't varied for this case.", "These are calculated steps on ideal slabs, and no forecast of whether or where a film grows, even where the methods agree. A rule that we built on such steps called 22 of 50 published cases of selective deposition rightly (44%), where always saying “no selectivity” gets 25."], "on_the_full_layer": {"the_layer_alone": {"room_above_the_roomiest_site_Å": 1.9, "work_function_eV": 3.36, "dipole_e_Å": 1.32}, "binding": {"value": {"quantity": "adsorption energy of the whole precursor, which is negative where it binds", "eV": {"r²SCAN+rVV10": -0.43, "optB88-vdW": -0.56, "rev-vdW-DF2": -0.36}, "agreement": "The slab's 3 methods with dispersion agree on the sign, and span 0.20 eV, or 47% of r²SCAN+rVV10's value."}, "held_by": "no bond or hydrogen bond, going by distances", "shortest_distances_Å": {"its O to an inhibitor's H": 2.5}, "height_of_its_Ru_above_the_undisturbed_layer's_highest_heavy_atom_Å": 2.8, "bader_charge_of_the_bound_molecule_e": -0.02}, "reactions": [{"sort": "scission of its Ru–CO bond", "equation": "Ru(tmm)(CO)₃ → Ru(tmm)(CO)₂* + CO*"}, {"sort": "scission of its Ru–tmm bond", "equation": "Ru(tmm)(CO)₃ → Ru(CO)₃* + tmm*"}], "not_searched": ["No attack on the inhibitor was searched, since none of the usual sorts suits it and this precursor.", "The clean face's reaction Ru(tmm)(CO)₃ → C₇H₅O₃Ru* + H*, by C–H scission wasn't searched here."], "rates": {"celsius": [150, 250, 350], "gas_pressure_Pa": 10, "log10_collisions_with_a_site_per_second": [4.2, 4.2, 4.1], "the_whole_molecule": {"vibrations": "estimated", "entropy_of_adsorption_J_per_mol_K_at_250_C_and_1_bar": -184, "desorption": {"log10_rate_constant_per_second": {"r²SCAN+rVV10": ["at once", "at once", "at once"], "rev-vdW-DF2": ["at once", "at once", "at once"], "optB88-vdW": [12.2, "at once", "at once"]}}, "log10_share_of_sites_taken_if_it_did_not_react": {"r²SCAN+rVV10": [-9.5, -10.3, -10.8], "rev-vdW-DF2": [-10.4, -11.0, -11.4], "optB88-vdW": [-8.0, -9.1, -9.8], "spread": [2.4, 1.9, 1.6]}}, "reactions": [{"equation": "Ru(tmm)(CO)₃ → Ru(tmm)(CO)₂* + CO*"}, {"equation": "Ru(tmm)(CO)₃ → Ru(CO)₃* + tmm*"}]}}, "on_the_layer_with_one_molecule_missing": {"the_layer_alone": {"room_above_the_roomiest_site_Å": 2.6, "work_function_eV": 3.51, "dipole_e_Å": 1.19}, "binding": {"value": {"quantity": "adsorption energy of the whole precursor, which is negative where it binds", "eV": {"r²SCAN+rVV10": -0.63, "optB88-vdW": -0.79, "rev-vdW-DF2": -0.54}, "agreement": "The slab's 3 methods with dispersion agree on the sign, and span 0.25 eV, or 40% of r²SCAN+rVV10's value."}, "held_by": "no bond or hydrogen bond, going by distances", "shortest_distances_Å": {"its O to an inhibitor's H": 2.58}, "height_of_its_Ru_above_the_undisturbed_layer's_highest_heavy_atom_Å": 0.9, "bader_charge_of_the_bound_molecule_e": -0.02}, "reactions": [{"sort": "scission of its Ru–CO bond", "equation": "Ru(tmm)(CO)₃ → Ru(tmm)(CO)₂* + CO*"}, {"sort": "scission of its Ru–tmm bond", "equation": "Ru(tmm)(CO)₃ → Ru(CO)₃* + tmm*"}], "not_searched": ["No attack on the inhibitor was searched, since none of the usual sorts suits it and this precursor.", "The clean face's reaction Ru(tmm)(CO)₃ → C₇H₅O₃Ru* + H*, by C–H scission wasn't searched here."], "rates": {"celsius": [150, 250, 350], "gas_pressure_Pa": 10, "log10_collisions_with_a_site_per_second": [4.2, 4.2, 4.1], "the_whole_molecule": {"vibrations": "estimated", "entropy_of_adsorption_J_per_mol_K_at_250_C_and_1_bar": -184, "desorption": {"log10_prefactor_per_second_at_250_C": 17.6, "arrhenius_activation_energy_eV_at_250_C": {"r²SCAN+rVV10": 0.52, "optB88-vdW": 0.68}, "log10_rate_constant_per_second": {"r²SCAN+rVV10": [11.3, 12.5, "at once"], "rev-vdW-DF2": [12.4, "at once", "at once"], "optB88-vdW": [9.5, 11.1, 12.1], "spread": [2.9, null, null]}}, "log10_share_of_sites_taken_if_it_did_not_react": {"r²SCAN+rVV10": [-7.1, -8.4, -9.2], "rev-vdW-DF2": [-8.2, -9.2, -9.9], "optB88-vdW": [-5.3, -6.9, -7.9], "spread": [2.9, 2.3, 2.0]}}, "reactions": [{"equation": "Ru(tmm)(CO)₃ → Ru(tmm)(CO)₂* + CO*"}, {"equation": "Ru(tmm)(CO)₃ → Ru(CO)₃* + tmm*"}]}}, "run_times": ["annealing of the layer with the learned potential PET-MAD and D3(BJ), 2 runs (188 to 204 atoms): 556 to 944 s each on 16 vCPUs (Intel Xeon).", "search for the precursor's poses on the layer with the learned potential PET-MAD and D3(BJ), 2 runs (205 to 221 atoms): 1,336 to 1,362 s each on 16 vCPUs (AMD EPYC).", "search for the precursor's reaction in the layer with the learned potential PET-MAD and D3(BJ), 4 runs (205 to 221 atoms): 4,200 to 6,175 s each on 16 vCPUs (AMD EPYC, Intel Xeon).", "r²SCAN+rVV10 relaxation of a molecule in the DFT code, with the learned potential PET-MAD choosing the steps (17 atoms): 42 s on 8 vCPUs (AMD EPYC).", "r²SCAN+rVV10 single point of a molecule in the DFT code, with a search for lower electronic states (17 atoms): 45 s on 8 vCPUs (AMD EPYC).", "r²SCAN+rVV10 relaxation, with the learned potential PET-MAD choosing the steps, 17 runs (188 to 221 atoms): 85 to 3,035 s each on 16 vCPUs (AMD EPYC, Intel Xeon).", "anneals by molecular dynamics, and relaxations with a learned potential, and not DFT, 8 runs (205 to 221 atoms): 163 to 241 s each on one shared H100.", "r²SCAN+rVV10 single point, with a search for lower electronic states, 11 runs (188 to 221 atoms): 1,199 to 7,204 s each on 16 vCPUs (AMD EPYC, Intel Xeon).", "r²SCAN+rVV10 search for a saddle in the DFT code, with the learned potential PET-MAD choosing the steps, 5 runs (205 to 221 atoms): 779 to 3,680 s each on 16 vCPUs (AMD EPYC, Intel Xeon).", "a run of the DFT code that needed more memory, 18 runs (205 to 221 atoms): 730 to 5,680 s each on 16 vCPUs (AMD EPYC, Intel Xeon).", "r²SCAN+rVV10 single point, with a search for lower electronic states, 3 runs (205 to 221 atoms): 1,093 to 5,149 s each on 32 vCPUs (AMD EPYC, Intel Xeon).", "r²SCAN+rVV10 held relaxation, with the learned potential PET-MAD choosing the steps, 3 runs (205 to 221 atoms): 439 to 2,487 s each on 16 vCPUs (AMD EPYC, Intel Xeon).", "rev-vdW-DF2 single point, with a search for lower electronic states, 4 runs (188 to 205 atoms): 690 to 1,943 s each on 16 vCPUs (AMD EPYC, Intel Xeon).", "optB88-vdW single point, with a search for lower electronic states, 7 runs (188 to 205 atoms): 540 to 1,726 s each on 16 vCPUs (AMD EPYC, Intel Xeon).", "rev-vdW-DF2 single point of a molecule in the DFT code, with a search for lower electronic states (17 atoms): 36 s on 8 vCPUs (AMD EPYC).", "optB88-vdW single point of a molecule in the DFT code, with a search for lower electronic states (17 atoms): 38 s on 8 vCPUs (AMD EPYC).", "rev-vdW-DF2 single point, with a search for lower electronic states, 10 runs (205 to 221 atoms): 443 to 1,183 s each on 32 vCPUs (AMD EPYC, Intel Xeon).", "optB88-vdW single point, with a search for lower electronic states, 7 runs (205 to 221 atoms): 498 to 2,134 s each on 32 vCPUs (AMD EPYC, Intel Xeon)."]}